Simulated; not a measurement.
{"formula": "AgCd2CoF8", "space_group": "Cmmm", "property": "electric field gradients and quadrupole couplings", "method": {"name": "r²SCAN+U (U = 2.3 eV on Co)", "program": "dft", "known_error": "In our tests on 74 crystals, none a known magnet or with a U, 83 quadrupole couplings lay typically 10% from the measured ones, but small ones can be far off, and in four salts with nearly degenerate d orbitals Fe's Mössbauer splittings were mostly 1.6 to 3 times too large."}, "notes": ["The gradients are for atoms at rest. Vzz is the tensor's principal value of largest size. A coupling is the size of eQVzz/h, for the isotope's tabulated quadrupole moment Q (Stone, IAEA, INDC(NDS)-0833, 2021). A site's number counts its element's sites in the structure's order.", "The gradients are those of the magnetic state, whose order, uneven filling of the orbitals or slight distortion can give a site a gradient or an asymmetry that the structure's symmetry forbids. Where it makes a site's atoms differ, the largest is given. An NQR line leaves out the hyperfine field of that order, which would split it.", "The remaining notes are on the crystal's structure and ground state.", "r²SCAN+U can choose the wrong magnetic order, or give one to a crystal that really has none."], "caution": "Some of these results are doubtful; see the notes after them.", "values": {"sites": {"Ag": {"Vzz_1e21_V_per_m2": 11.1, "asymmetry": 0.12}, "Cd": {"Vzz_1e21_V_per_m2": 4.95, "asymmetry": 0.12}, "Co": {"Vzz_1e21_V_per_m2": -11.3, "asymmetry": 0.94, "Vzz_axis": "along c", "isotope": "59Co", "quadrupole_coupling_size_MHz": 115, "highest_NQR_line_MHz": 22.3}, "F1": {"Vzz_1e21_V_per_m2": -8.41, "asymmetry": 0.85}, "F2": {"Vzz_1e21_V_per_m2": -7.36, "asymmetry": 0.83}, "F3": {"Vzz_1e21_V_per_m2": -7.67, "asymmetry": 0.62}}}, "structure": {"cell": {"a": 6.948, "b": 7.006, "c": 6.976}, "sites": [["Ag", "2a", 0, 0, 0], ["Cd", "4l", 0, 0.5, 0.2575], ["Co", "2d", 0, 0, 0.5], ["F", "4g", 0.3065, 0, 0], ["F", "4h", 0.2884, 0, 0.5], ["F", "8n", 0, 0.1864, 0.2858]], "relaxed_in": "r²SCAN+U (U = 2.3 eV on Co)", "starting_structure": "a calculated one from the Alexandria database"}, "ground_state": {"method": "r²SCAN+U", "program": "dft", "energy_above_hull_meV_per_atom": 40, "magnetic_order": "antiferromagnetic", "kind_of_order_is_decided_in_this_method": false}, "notes_on_the_results": {"notes": ["By Löwdin's projections, Co's d orbitals hold 6.98 electrons, and dxy + dx²−y² − (dxz + dyz)/2 − dz² is −0.33, with z along the axis of Vzz. These counts move charge from anions to cations, so they compare only between sites with like neighbours, and to about 0.03 electron. A positive imbalance makes Vzz more positive, but uneven p orbitals, which aren't counted, often outweigh it.", "At Ag, Cd, F1, F2 and F3, a coarser mesh of k-points may change the gradient by up to a quarter, or by 0.04 × 10²¹ V/m² where it is small.", "Where the asymmetry is near 1, Vzz's sign and axis say little.", "The remaining notes are on the crystal's structure and ground state.", "The magnetic order is undecided, since the lowest states are too close to rank with confidence.", "The electrons with a U may settle in several states, and this is the lowest that a search found in this cell.", "The crystal comes out as a metal with its U, which suits insulators: a U favours moments, and an order of charges or orbitals that would open a gap can be missed."]}, "run_times": {"this_property": ["r²SCAN+U single point with electric field gradients, 2 runs (24 atoms, spin-polarised): 1.7 min (256 k-points) and 2.6 min (560 k-points) on 16 vCPUs (Intel Xeon).", "r²SCAN+U single point (24 atoms, 256 k-points, spin-polarised): 82 s on 16 vCPUs (Intel Xeon).", "Together these used 90 vCPU-minutes."]}}